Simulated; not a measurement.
{"material": "BaGeO₃/Y₀.₅Bi₀.₅Al₀.₂₅Ga₀.₇₅O₃ on NdGaO₃(001)", "family": "junctions of perovskite oxides", "design": {"substrate": "NdGaO3", "face": "001", "first": "BaGeO3", "second": "Y0.5Bi0.5Al0.25Ga0.75O3"}, "method": "PAW at 520 eV. Each layer is relaxed in r²SCAN as a strained bulk crystal. Its band edges are those of a dielectric-dependent hybrid, which is PBE0 with its share of exact exchange set once to the inverse of the layer's electronic permittivity in r²SCAN. r²SCAN adds the shifts from a finer k-mesh and from spin–orbit coupling. The potentials at the atoms of an r²SCAN superlattice line up the two layers, whose middles are held while the interfaces relax, and the barriers are the mean of its two interfaces'.", "check_against_measurements": {"summary": "The barrier for holes was compared with five measured junctions (Schafranek et al., 2011; Treske et al., 2015; Baniecki et al., 2017; Kim et al., 2019; Hoffmann et al., 2026), which are too few for a verdict. Two of the five are photoemission values that their authors think 0.3 and 0.4 eV too small, and two more junctions were left out since laboratories disagree. Its mean error was 0.58 eV in a value, more than the measured values' mean size of 0.34 eV, and 0.43 eV in a change between two junctions, which beats predicting no change (0.73 eV) only through one of the five. Two barriers calculated as 1.1 eV were measured as 0.16 and 0.30 eV, and one calculated as −0.54 eV as 0.15 eV. HSE06, which hadn't been chosen beforehand, did better on the same five, with 0.37 eV in a value and 0.16 eV in a change. The barrier for electrons did worse than predicting no change, with a mean error of 1.2 eV on six junctions, whose values were derived from valence offsets and gaps, or from tunnelling fits that their authors call underestimates (Kim et al., 2017 and 2019; Cho et al., 2021). Alloys and the gaps are unchecked.", "properties": {"barrier for holes": {"bar": "missed, with too few cases, an error in a change of 0.43 eV, against a bar of 0.35 and 0.73 for predicting no change, and an error in a value of 0.58 eV, against a bar of 0.17", "least_change_taken_as_resolved": "0.75 eV"}}, "failed": {"barrier for electrons": "an error in a change of 0.83 eV, against a bar of 0.13 and 0.27 for predicting no change"}}, "no_result": "A layer has next to no gap in r²SCAN, so it has no permittivity to set the hybrid by.", "run_times": ["r²SCAN relaxation of a strained layer in the DFT code, 4 runs (20 atoms): 23 to 133 s each on 16 vCPUs (AMD EPYC, Intel Xeon).", "r²SCAN bands and permittivity of a strained layer in the DFT code, with no result: 9 s on 16 vCPUs (AMD EPYC).", "r²SCAN bands and permittivity of a strained layer in the DFT code (20 atoms): 140 s on 16 vCPUs (Intel Xeon).", "r²SCAN relaxation of the superlattice (120 atoms): 311 s on 16 vCPUs (AMD EPYC)."]}